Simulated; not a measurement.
{"formula": "LiSrAlF6", "space_group": "P-31c", "property": "Seebeck coefficient against doping and temperature", "of": {"carriers": "electrons"}, "method": {"name": "Boltzmann equation at a constant relaxation time, on HSE06's bands with spin–orbit coupling, as our own script fitted them to its levels and r²SCAN's", "program": "The DFT code and BoltzTraP2 26.3.1", "known_error": "In our only tests with gaps over 1 eV in r²SCAN, on three oxides and TiCoSb, whose gaps reach 2.2 eV, it fell short of all 14 measured coefficients, typically by a third. Our checks add no k-points between the lines that a note describes, so a value can occasionally be off by several times what they show, above all where many bands cross near an edge, as in a supercell."}, "notes": ["Each mass is that of one parabolic band with as many electrons and the same conductivity or Seebeck coefficient.", "The values without an axis are for grains of all orientations side by side.", "While one sign of carrier conducts, the coefficient depends on how the relaxation time changes with energy, and not on its length. The second set of values has scattering in proportion to the density of states, which in doped crystals missed measurements by more, nearly always falling short, and sometimes had the wrong sign.", "The highest power factor is sought among the dopings of 10¹⁷ to 10²¹ per cm³ that give the coefficient the carriers' own sign, and leave the Fermi level within 0.5 eV of the gap.", "Doping only moves the Fermi level in the static crystal's bands, which is crude at 10²¹ per cm³. Phonon drag and polarons are left out, and whether the crystal can be so doped or so heated isn't calculated.", "The remaining notes are on the crystal's structure and ground state.", "The gap of a halide in r²SCAN is typically 25 to 35% too narrow, by our tests."], "structure": {"cell": {"a": 5.06, "c": 10.295}, "sites": [["Li", "2c", "1/3", "2/3", 0.25], ["Sr", "2b", 0, 0, 0], ["Al", "2d", "2/3", "1/3", 0.25], ["F", "12i", 0.029, 0.3862, 0.6491]], "relaxed_in": "r²SCAN", "starting_structure": "a calculated one from the Materials Project"}, "values": {"net_doping_per_cm3": [1e+18, 1e+19, 1e+20, 1e+21], "seebeck_coefficient_microvolt_per_K": {"300 K": [-424, -231, -78, null], "600 K": [-513, -317, -138, null], "900 K": [-566, -369, -182, null]}, "seebeck_coefficient_with_scattering_by_density_of_states_microvolt_per_K": {"300 K": [-380, -191, null, null], "600 K": [-468, -273, -102, null], "900 K": [-519, -323, -141, null]}, "seebeck_coefficient_by_axis_microvolt_per_K": {"a": {"300 K": [-424, -231, -78, null], "600 K": [-514, -317, -139, null], "900 K": [-567, -370, -183, null]}, "c": {"300 K": [null, null, null, null], "600 K": [-513, -317, -138, null], "900 K": [-566, -369, -182, null]}}, "conductivity_over_relaxation_time_1e18_per_ohm_m_s": {"300 K": [0.048, 0.48, 4.7, null], "600 K": [0.047, 0.47, 4.6, null], "900 K": [0.046, 0.46, 4.6, null]}, "conductivity_over_relaxation_time_by_axis_1e18_per_ohm_m_s": {"a": {"300 K": [0.048, 0.48, 4.7, null], "600 K": [0.047, 0.47, 4.7, null], "900 K": [0.047, 0.47, 4.6, null]}, "c": {"300 K": [null, null, 4.7, null], "600 K": [0.047, 0.47, 4.6, null], "900 K": [0.046, 0.46, 4.5, null]}}, "fermi_level_above_the_conduction_band_bottom_eV": {"300 K": [-0.06, 0.0, 0.13, null], "600 K": [-0.18, -0.05, 0.11, null], "900 K": [-0.32, -0.13, 0.08, null]}, "conductivity_mass_in_electron_masses": {"300 K": [0.59, 0.59, 0.6, null], "600 K": [0.6, 0.6, 0.61, null], "900 K": [0.61, 0.61, 0.62, null]}, "seebeck_mass_in_electron_masses": {"300 K": [0.58, 0.58, 0.58, null], "600 K": [0.58, 0.58, 0.59, null], "900 K": [0.59, 0.59, 0.59, null]}, "highest_power_factor_over_relaxation_time_1e10_W_per_m_K2_s": {"300 K": 3.2, "600 K": null, "900 K": 16}, "doping_at_that_power_factor_per_cm3": {"300 K": 4e+19, "600 K": null, "900 K": 2e+20}, "seebeck_coefficient_at_that_power_factor_microvolt_per_K": {"300 K": -132, "600 K": null, "900 K": -134}, "gap_of_these_bands_eV": 9.75}, "ground_state": {"method": "r²SCAN", "program": "dft", "energy_above_hull_meV_per_atom": 0, "magnetic_order": "none"}, "notes_on_the_results": {"notes": ["The bands are r²SCAN's, corrected by a fit to HSE06's own levels at 38 k-points. Near the edges the fit misses a point that is left out of it by about 1 meV, on average.", "The bands have a gap of 9.75 eV, against a gap of 8.36 eV in r²SCAN with spin–orbit coupling.", "Within 0.3 eV of their bottom, the conduction bands have minima at Γ (one valley).", "The sums count the calculated bands' states within 1.2 eV of the band edges, with BoltzTraP2's limit on the Fermi function's argument (fd._FD_XMAX) set to 60. For the second set, our script finds the mean squared velocity at each energy in bins of 0.005 meV, on up to eight randomly shifted k-meshes.", "BoltzTraP2 interpolated the bands from 175 k-points that symmetry leaves distinct, and misses further points near the edges by about 1 meV. The crystal's lattice planes lie up to 10.3 Å apart, so each k-point near a band edge was put on a line of 16 across the zone, at right angles to those planes. As a check, the sums were repeated with lines of half as many, and with a Fourier series that is smoother from one line to the next, each time with other random shifts. That changes the given tables of Seebeck coefficients and conductivities by 4% or less, with a coefficient's size taken as at least 86 μV/K and at most 500. Any that it changes by over 5%, or doesn't give, is null, as is an axis's coefficient wherever its conductivity is. So is any mass or power factor that rests on one, or itself changes by over 10%, or whose best doping isn't settled.", "A Seebeck coefficient is also null where the Fermi level would lie over 0.5 eV beyond the gap, which wasn't calculated."]}, "run_times": {"this_property": ["r²SCAN+SOC single point with band energies, 3 runs (18 atoms, 48 k-points): from 5 s (bands at 8 k-points) to 19 s (bands at 35 k-points) on 16 vCPUs, summing to 36 s.", "Gaussian-process model of a hybrid's correction to the bands, 3 runs: 1 to 2 s each on 4 vCPUs (Intel Xeon), summing to 4 s.", "HSE06+SOC single point with band energies, 3 runs (18 atoms, 32 k-points, light settings): from 67 s (bands at 9 k-points) to 96 s (bands at 12 k-points) on 16 vCPUs (AMD EPYC), summing to 4.3 min.", "r²SCAN+SOC single point with band energies (18 atoms, 48 k-points, bands at 130 k-points): 2.2 min on 16 vCPUs (Intel Xeon).", "BoltzTraP2, band interpolation and Boltzmann transport, 3 runs (18 atoms, 22 bands): from 41 s (91 irreducible k-points) to 53 s (175 irreducible k-points) on 4 vCPUs (AMD EPYC), summing to 2.4 min.", "BoltzTraP2, band interpolation and search for valleys (18 atoms, 22 bands, 51 irreducible k-points): 2 s on 4 vCPUs (AMD EPYC).", "Together these used 2.1 vCPU-hours."]}}